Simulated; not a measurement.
{"formula": "SrCuIn5", "space_group": "P4/mmm", "property": "Bader charges", "method": {"name": "r²SCAN, with Bader's analysis of the density", "program": "our DFT code", "known_error": "In our tests on over 100 crystals, our DFT code's and VASP's mean charges of an element differed by 0.01 e in the median, and by about 0.3 e at most, in perchlorates, where our DFT code's match a calculation with all the electrons."}, "notes": ["Sites are numbered by element in the order of the structure's list, and are given only where an element's atoms differ by 0.05 e or more.", "A Bader charge is not an oxidation state: in a salt it's usually smaller, and in an alloy it also counts how the atoms share the space.", "Our own script averages the atoms' charges, and gives any maximum of the density on a bond between two like atoms of a non-metal or metalloid to those atoms.", "Electrons between the atoms, as in an electride, count as an atom's unless the density has a maximum there."], "structure": {"cell": {"a": 4.76, "c": 7.689}, "sites": [["Sr", "1a", 0, 0, 0], ["Cu", "1b", 0, 0, 0.5], ["In", "1c", 0.5, 0.5, 0], ["In", "4i", 0, 0.5, 0.3066]], "relaxed_in": "r²SCAN", "starting_structure": "a calculated one from the Alexandria database"}, "values": {"mean_charges_e": {"Sr": 1.24, "Cu": -0.39, "In": -0.17}, "charges_of_unlike_sites_e": {"In1": -0.4, "In2": -0.11}, "mean_basin_volumes_Å3": {"Sr": 18.6, "Cu": 17.3, "In": 27.6}}, "ground_state": {"method": "r²SCAN", "program": "our DFT code", "energy_above_hull_meV_per_atom": 71, "magnetic_order": "none"}, "run_times": {"this_property": ["Our DFT code, r²SCAN single point with Bader charges (7 atoms, 512 k-points): 16 s on 4 vCPUs (AMD EPYC)."]}}